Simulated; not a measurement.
{"formula": "Nb5Mo4Pd", "space_group": "P4/mmm", "property": "electric field gradients and quadrupole couplings", "method": {"name": "r²SCAN", "program": "dft", "known_error": "In our tests on 74 crystals, 83 quadrupole couplings of various elements lay typically 10% from the measured ones, and within 25% four times in five, though small ones can be far off."}, "caution": "Some of these results are doubtful; see the notes after them.", "values": {"sites": null}, "structure": {"cell": {"a": 3.238, "c": 15.952}, "sites": [["Nb", "1a", 0, 0, 0], ["Nb", "2g", 0, 0, 0.2008], ["Nb", "2g", 0, 0, 0.3961], ["Mo", "2h", 0.5, 0.5, 0.1002], ["Mo", "2h", 0.5, 0.5, 0.3029], ["Pd", "1d", 0.5, 0.5, 0.5]], "relaxed_in": "r²SCAN", "starting_structure": "a calculated one from the Alexandria database"}, "ground_state": {"method": "r²SCAN", "program": "dft", "energy_above_hull_meV_per_atom": 48, "magnetic_order": "none"}, "notes_on_the_results": {"notes": ["The gradients are for atoms at rest. Vzz is the tensor's principal value of largest size, in 10²¹ V/m², and η its asymmetry. C_Q is the size of eQVzz/h, for ⁹³Nb, which has spin 9/2 and Q = −320 mb (Stone, IAEA, INDC(NDS)-0833, 2021). A site's number counts its element's sites in the structure's order. None is given as a value, since a gradient at Nb didn't settle.", "The gradient at Nb1 didn't settle, since its Vzz of about −0.03 changes by 0.19 on a coarser mesh of k-points.", "At Nb2, Vzz = −1.27 along c (towards a neighbouring Nb) and η = 0, so ⁹³Nb has C_Q = 9.84 MHz and its highest NQR line at 1.64 MHz. A coarser mesh of k-points changes it by 7%.", "At Nb3, Vzz = +4.41 along c and η = 0, so ⁹³Nb has C_Q = 34.1 MHz and its highest NQR line at 5.69 MHz.", "By Löwdin's projections, Nb2's d orbitals hold 4.24 electrons, and dxy + dx²−y² − (dxz + dyz)/2 − dz² is 0.00, with z along the axis of Vzz; Nb3's d orbitals hold 4.20 electrons, and dxy + dx²−y² − (dxz + dyz)/2 − dz² is +0.05, with z along the axis of Vzz. These counts move charge from anions to cations, so they compare only between sites with like neighbours, and to about 0.03 electron. A positive imbalance makes Vzz more positive, but uneven p orbitals, which aren't counted, often outweigh it.", "Vzz at other sites: Mo1 −0.22, Mo2 +3.02, Pd −4.68. Vzz at Mo1 is unsure, since it changes much with the k-points.", "At another element's site that isn't called unsure, a coarser mesh of k-points may change the gradient by up to a quarter, or by 0.04 × 10²¹ V/m² where it is small."]}, "run_times": {"this_property": ["r²SCAN single point with electric field gradients, 2 runs (10 atoms): 10 s (1,176 k-points) and 19 s (2,400 k-points) on 16 vCPUs (AMD EPYC).", "r²SCAN single point (10 atoms, 512 k-points): 28 s on 4 vCPUs (AMD EPYC).", "Together these used 9.6 vCPU-minutes."]}}